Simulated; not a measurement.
{"formula": "C28H46Li2N4", "space_group": "P-1", "property": "orbital make-up of the electronic states", "method": {"name": "r²SCAN+rVV10, with Löwdin's projections of the states", "program": "our DFT code", "known_error": "In our tests on 61 crystals, our DFT code and VASP agreed within 0.05 eV on a centre and 1 point on a share nine times in ten, but another choice of orbitals often changes a share by 10 to 60% of itself, and typically moves a centre by 0.1 eV, or by 0.3 for an early metal's d and 0.7 for a metal's p."}, "notes": ["Our DFT code projects the states on free atoms' orbitals, made orthogonal by Löwdin's method, and our own script averages over energy, so counts and shares are approximate.", "A shell's centre is the mean energy of the middle 80% of its filled states, over all its element's atoms, and its marks are the means around their 10% and 90% points. Its count includes its share of the bonds, so a formally empty shell has one too.", "Energies are from the valence-band top, and states are counted down to −12 eV. A shell may have gaps between its marks, so its centre is a mean and needn't be a level. Weight in a distant band can pull a mark far out, and the centre too.", "The shares of the highest filled and the lowest empty state are means over any states that are degenerate with them. Those within 0.3 eV can differ, since a flatter band nearby can outweigh that state.", "The rest of the states lies in shells that aren't named, such as most elements' outer s, or in no orbital, as between the atoms. Most metals' empty p shells aren't projected on, so their neighbours' counts and shares take in part of that weight."], "caution": "Some of these results are doubtful; see the notes after them.", "structure": {"cell": {"a": 8.477, "b": 8.877, "c": 9.935, "alpha": 101.95, "beta": 98.23, "gamma": 109.93}, "sites": [["Li", "2i", 0.1712, 0.436, 0.3305], ["C", "2i", 0.0008, 0.1032, 0.3564], ["C", "2i", 0.0455, 0.4656, 0.6792], ["C", "2i", 0.074, 0.5243, 0.558], ["C", "2i", 0.1123, 0.6669, 0.3258], ["C", "2i", 0.1451, 0.3743, 0.0122], ["C", "2i", 0.1966, 0.1769, 0.1243], ["C", "2i", 0.2373, 0.6272, 0.5443], ["C", "2i", 0.2528, 0.7122, 0.4356], ["C", "2i", 0.2546, 0.1446, 0.2632], ["C", "2i", 0.2814, 0.2348, 0.5134], ["C", "2i", 0.353, 0.8677, 0.9138], ["C", "2i", 0.4072, 0.875, 0.0551], ["C", "2i", 0.4224, 0.4475, 0.1622], ["C", "2i", 0.446, 0.9931, 0.8588], ["N", "2i", 0.1805, 0.213, 0.3735], ["N", "2i", 0.2367, 0.355, 0.1393], ["H", "2i", -0.0091, 0.9774, 0.361], ["H", "2i", 0.0064, 0.3089, -0.0017], ["H", "2i", 0.0524, 0.8448, 0.5603], ["H", "2i", 0.0769, 0.9074, 0.7453], ["H", "2i", 0.0566, 0.1135, 0.0869], ["H", "2i", 0.1202, 0.7284, 0.2419], ["H", "2i", 0.1562, 0.4995, 0.7657], ["H", "2i", 0.1712, 0.5058, 0.0229], ["H", "2i", 0.183, 0.3238, 0.9166], ["H", "2i", 0.22, 0.0097, 0.2476], ["H", "2i", 0.225, 0.287, 0.5941], ["H", "2i", 0.255, 0.1253, 0.0436], ["H", "2i", 0.2387, 0.7646, 0.8465], ["H", "2i", 0.2839, 0.1156, 0.5275], ["H", "2i", 0.3477, 0.6622, 0.6311], ["H", "2i", 0.3742, 0.8107, 0.4406], ["H", "2i", 0.3345, 0.7784, 0.0991], ["H", "2i", 0.3949, 0.2025, 0.2986], ["H", "2i", 0.4138, 0.3208, 0.5266], ["H", "2i", 0.4043, 0.9865, 0.7485], ["H", "2i", 0.4471, 0.5784, 0.1698], ["H", "2i", 0.4744, 0.3979, 0.0757], ["H", "2i", 0.4916, 0.4417, 0.2611]], "relaxed_in": "r²SCAN+rVV10", "starting_structure": "a measured one from the Crystallography Open Database"}, "values": {"filled_shells": {"C 2p": {"electrons_per_atom": 2.8, "centre_eV": -7.57, "lower_mark_eV": -10.3, "upper_mark_eV": -4.2}, "N 2p": {"electrons_per_atom": 3.2, "centre_eV": -6.97, "lower_mark_eV": -10.5, "upper_mark_eV": -3.7}, "H 1s": {"electrons_per_atom": 0.6, "centre_eV": -8.0, "lower_mark_eV": -10.4, "upper_mark_eV": -5.5}}, "shares_within_0.3_eV_of_the_valence_band_top_percent": {"C 2p": 90, "H 1s": 1, "the rest": 9}, "shares_within_0.3_eV_of_the_conduction_band_bottom_percent": {"C 2p": 89, "H 1s": 2, "the rest": 8}, "shares_of_the_highest_filled_state_percent": {"C 2p": 90, "H 1s": 1, "N 2p": 1, "the rest": 8}, "shares_of_the_lowest_empty_state_percent": {"C 2p": 87, "H 1s": 3, "the rest": 10}}, "ground_state": {"method": "r²SCAN+rVV10", "program": "our DFT code", "energy_above_hull_meV_per_atom": 146, "magnetic_order": "none"}, "notes_on_the_results": {"notes": ["What a shell has below the lowest energy that is counted, as in the 2s bands of N, O and F, is left out, so its count can be short. That limit may run through a band here, so the marks and centres of C 2p, N 2p and H 1s may depend on it.", "The remaining notes are on the crystal's structure and ground state.", "Its volume ends 6% smaller than in the measured structure from which it began. The calculation leaves out thermal and zero-point expansion.", "In our tests on crystals of molecules, so narrow a gap in r²SCAN+rVV10 was typically 25 to 40% narrower than HSE06's, which may itself be too narrow."]}, "run_times": {"this_property": ["Our DFT code, r²SCAN+rVV10 single point with density of states (80 atoms, 48 k-points, 294-point k-mesh for the density of states): 3.9 min on 16 vCPUs (Intel Xeon)."]}}